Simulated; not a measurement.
{"step": "BH3* → BH2* + H*", "covered_by": "acac*, 2 in the cell, or 1.3 a nm²", "abbreviations": {"acac": "acetylacetonate, C5H7O2"}, "face": "Rh(111)", "about": "Part of a network of reactions for the thermal atomic layer deposition of Rh on itself. The slab was cut from the crystal at rev-vdW-DF2's lattice (a = 3.811 Å), and is 6.6 Å thick, with its lowest 50% of atoms held. In rev-vdW-DF2's tests of this slab with Cl, CO and an adatom, a finer k-mesh than the energies' moved an energy of adsorption by up to 0.01 eV (0.6%), a wider cell (where the site was the same) by 0.04 eV (2.1%), and more held layers by 0.06 eV (3.0%), where the percentages are of those energies' mean size. The clean slab has no moment in rev-vdW-DF2, but r²SCAN+rVV10 has a magnetic state that is 3 meV an atom lower, which isn't used.", "method": "Plane-wave PAW DFT in our DFT code. rev-vdW-DF2 made the structures and vibrations, from starts that learned potentials proposed, and r²SCAN+rVV10, optB88-vdW and RPBE are single points on those structures. optB88-vdW is close kin to rev-vdW-DF2, so their agreement shows little. RPBE has no dispersion, so it binds large fragments too weakly, to the slab and to each other. A star marks what is adsorbed. Energies are electronic, with no zero-point energy unless they say so. PET-MAD ran with D3 dispersion. The slab is Rh100, with its lowest 50 atoms held, in a cell of 1.57 nm² by 25 Å, with a dipole correction. Its k-mesh is 2×2 shifted for structures and 3×3 for energies, which are extrapolated from a Gaussian smearing of 0.2 eV. Each energy had a search for lower electronic states. rev-vdW-DF2's also tested for a magnet, and the other methods have spin only where it found one. In a bond or a structure the slab's atoms are marked (s) and the layer's (l), and z is from the slab's highest atom under the layer alone. Atoms count as bonded within 1.22 times the sum of their covalent radii plus 0.1 Å, and hollows of different stacking aren't told apart. Wavenumbers are with the slab held still, so by the reduced mass the stretch of a bond to one of its atoms is too low, by up to about half where that atom is much the lighter. The layer is held still too, so the stretch of a heavy atom's bond to one of its light atoms can be several times too low. The layer's copies are spectators, and whatever the equation names is added to them. Every structure has that same count, which stay whole on the slab but are arranged anew, and its energy is taken against the layer alone, as its own search arranged it, which needn't be the lowest way. What is added can squeeze the spectators into the rest of a small cell, which can cost more than on a wide face at this coverage. Only a metal atom that is added, bare or in a complex, may bond to spectators, and not if one of its ligands is their like. Any other bond to one counts as another species, and so as another step. Whether such a layer would form, or last at a process's temperature, isn't tested here. Each reactant and product is at its lowest found, in a cell of its own with the whole layer.", "the_layer_alone_in_rev-vdW-DF2": {"copies_by_their_bonds": {"C to 1 Rh (×3); O to 1 Rh; O to 2 Rh": 2}}, "search": "The learned potential PET-MAD began 18 scans and 40 guesses with the bonds half made, tried tops in 64 further arrangements of the spectators, and refined the lowest. DFT tried 3 of its lowest paths, and a lower one may exist. Moves between sites, of the spectators too, are taken to be faster than the step.", "known_errors": ["Against 15 barriers of small molecules on Ru, Rh, Ir and NiAl, derived from measurements (three are those of functionals that match molecular beams, one of them RPBE), the mean absolute error was 0.41 eV (46% of the mean size) in rev-vdW-DF2, 0.50 (55%) in r²SCAN+rVV10, 0.35 (39%) in optB88-vdW and 0.16 (18%) in RPBE. On average rev-vdW-DF2 put the 7 from the gas 0.56 eV (77%) too low, the 5 splittings on the surface 0.29 eV (31%) too low and the 3 recombinations 0.28 eV (22%) too high. In rev-vdW-DF2, 29 differences between them of over 0.2 eV (0.87 on average) were 58% off, and 86% had the right sign. So rev-vdW-DF2 missed our pass mark (0.2 eV and 25%, with differences under 50% off and 85% right in sign). RPBE met it. Trends between faces are barely tested. No measured case had a halogen, a precursor or a large ligand, or was on Mo or a silicide.", "That check is of clean faces. Among spectators only two values were checked, water's binding among O on Ru and CO's barrier to burning among O on Rh (with 0.44 of a layer, against the measured 0.5), and the mean absolute error was 0.18 eV (20% of the mean size) in rev-vdW-DF2, 0.33 (37%) in r²SCAN+rVV10, 0.18 (21%) in optB88-vdW and 0.27 (30%) in RPBE. These are too few for a pass.", "A lower arrangement may exist. A fragment that is no step's reactant has seldom had such a start.", "Of 161 random states and tops on covered faces, a search twice as long from another seed found one lower by over 0.1 eV for 29 (18%), by 1.12 eV at most, and only a higher one for 25. It found one for 1 of the 2 that had none.", "In 14 random cases with no spin in the narrower cells, VASP's r²SCAN+rVV10 gave the saddles' heights over their two ends within 0.008 eV of this program's on average (1.0% of their mean size), and 0.04 eV at worst."], "outcome": "The top is a saddle that was converged on DFT's forces, with a negative curvature along its mode. DFT relaxations from its two sides gave the structures before and after it. Those could stop at 0.05 eV/Å, so either may be a shelf and no true minimum.", "top_above_the_reactants_eV": {"covered": {"rev-vdW-DF2": 0.09, "r²SCAN+rVV10": 0.11, "optB88-vdW": 0.07, "RPBE": 0.04, "range": "0.07 eV, of values near zero (0.04 eV without RPBE)"}, "clean": {"rev-vdW-DF2": 0.1, "r²SCAN+rVV10": 0.12, "optB88-vdW": 0.07, "RPBE": 0.03}}, "top_above_the_free_molecule_eV": {"covered": {"rev-vdW-DF2": -2.58, "r²SCAN+rVV10": -2.91, "optB88-vdW": -2.38, "RPBE": -1.94, "range": "0.97 eV, 40% of their mean size (0.53 eV without RPBE)", "signs": "agree"}, "clean": {"rev-vdW-DF2": -2.59, "r²SCAN+rVV10": -2.93, "optB88-vdW": -2.37, "RPBE": -2.0}}, "top_above_the_products_eV": {"covered": {"rev-vdW-DF2": 0.23, "r²SCAN+rVV10": 0.25, "optB88-vdW": 0.2, "RPBE": 0.2, "range": "0.05 eV, 23% of their mean size (0.05 eV without RPBE)"}, "clean": {"rev-vdW-DF2": 0.22, "r²SCAN+rVV10": 0.23, "optB88-vdW": 0.2, "RPBE": 0.2}}, "reaction_energy_eV": {"covered": {"rev-vdW-DF2": -0.14, "r²SCAN+rVV10": -0.14, "optB88-vdW": -0.13, "RPBE": -0.16, "range": "0.03 eV, 21% of their mean size (0.01 eV without RPBE)", "signs": "agree"}, "clean": {"rev-vdW-DF2": -0.12, "r²SCAN+rVV10": -0.12, "optB88-vdW": -0.13, "RPBE": -0.17}}, "rise_of_the_top_from_the_clean_face_eV": {"rev-vdW-DF2": 0.01, "r²SCAN+rVV10": 0.03, "optB88-vdW": -0.01, "RPBE": 0.07, "range": "0.08 eV, of values near zero (0.04 eV without RPBE)", "signs": "too near zero to tell"}, "rates": {"about": "By transition-state theory, at kT/h over the highest in free energy of the top and the two sides, with no tunnelling, diffusion or count of equivalent paths. Where two fragments meet, a constant is per site, and is to be multiplied by both coverages. The adsorbate's atoms vibrate harmonically on a rigid slab, with imaginary modes and those under 50 cm⁻¹ raised to that, which understates the entropy of what is loosely bound. They leave out the layer's own vibrations and the entropy of its arrangements.", "°C": [200, 300, 400], "forward": {"rev-vdW-DF2_zero_point_change_to_the_top_eV": -0.06, "rev-vdW-DF2_prefactor_over_the_top_at_300_°C_per_s": "2.4e+13", "log10_rate_constant_per_s": {"rev-vdW-DF2": [12.9, 13.1, 13.1], "r²SCAN+rVV10": [12.8, 13.0, 13.1], "optB88-vdW": [13.0, 13.1, 13.1], "RPBE": [13.0, 13.1, 13.1], "range": [0.2, 0.1, 0.0], "range_without_RPBE": [0.2, 0.1, 0.0]}}, "backward": {"rev-vdW-DF2_zero_point_change_to_the_top_eV": 0.0, "rev-vdW-DF2_prefactor_over_the_top_at_300_°C_per_s": "1.2e+13", "log10_rate_constant_per_s": {"rev-vdW-DF2": [10.6, 11.0, 11.3], "r²SCAN+rVV10": [10.4, 10.9, 11.2], "optB88-vdW": [10.7, 11.1, 11.4], "RPBE": [10.4, 10.8, 11.1], "range": [0.3, 0.3, 0.3], "range_without_RPBE": [0.3, 0.2, 0.2]}}, "from_the_gas": {"about": "Of an ideal gas that is trapped at every collision, and then either leaves or takes this step, on 15 sites a nm². It assumes a free way to where the path begins, which may be a ready hole in the layer, so the real chance may be orders of magnitude lower.", "collisions_per_site_and_s_at_10_Pa": [22000.0, 20000.0, 18000.0], "log10_chance_per_collision_if_the_way_in_is_free": {"rev-vdW-DF2": [0.0, 0.0, 0.0], "r²SCAN+rVV10": [0.0, 0.0, 0.0], "optB88-vdW": [0.0, 0.0, 0.0], "RPBE": [0.0, 0.0, 0.0], "range": [0.0, 0.0, 0.0], "range_without_RPBE": [0.0, 0.0, 0.0]}}}, "in_rev-vdW-DF2": {"apart": {"BH3*": "B to 3 Rh; H to 1 Rh (×3)", "BH2*": "B to 3 Rh; H to 1 Rh", "H*": "H to 3 Rh"}, "along_the_path": {"before": {"eV_against_the_top_on_the_structures_mesh": -0.07, "parting_B1–H4_Å": 1.42, "bonded": "B to 3 Rh; H to 1 Rh (×2)"}, "top": {"eV_against_the_top_on_the_structures_mesh": 0.0, "parting_B1–H4_Å": 2.02, "bonded": "B to 3 Rh; H to 1 Rh (×2)"}, "after": {"eV_against_the_top_on_the_structures_mesh": -0.15, "parting_B1–H4_Å": 2.85, "bonded": "B to 3 Rh; H to 1 Rh; H to 2 Rh"}}, "at_the_top": {"bonds_to_the_slab_Å": {"B1–Rh(s)": [2.12, 2.12, 2.14], "H3–Rh(s)": [1.66], "H4–Rh(s)": [1.58]}, "own_bonds_Å": {"B1–H2": 1.21, "B1–H3": 1.45}, "bader_charge_e": 0.07, "bader_charges_e": {"B1": 0.89, "H2": -0.55, "H3": -0.21, "H4": -0.06}, "work_function_eV": {"the_layer_alone": 4.63, "with_it": 4.63}, "wavenumbers_cm-1": "212i 256 311 320 456 499 572 720 1050 1773 1974 2484", "to_the_nearest_spectators_Å": ["H4–H(l) 2.65", "H3–O(l) 2.75"], "structure_Å": "B1 0.00 0.00 1.31; H2 0.13 0.36 2.45; H3 -1.19 -0.80 1.52; H4 1.59 -1.24 1.45; Rh(s) -1.36 -0.80 -0.13; Rh(s) 1.37 -0.85 -0.06; Rh(s) 0.01 1.54 -0.14; H(l) 3.91 -0.50 2.51; O(l) -1.50 -3.53 1.55"}}, "notes": ["Some of the clean face's values are from a cell of another width."], "doubts": ["The barrier to getting through the layer from the gas has no estimate here, and may be what limits this step."], "run_times": ["a search for a fragment's layers with the learned potential PET-MAD (226 atoms): 5,466 s on 16 vCPUs (AMD EPYC).", "anneals by molecular dynamics, and relaxations with a learned potential, and not DFT (128 atoms): 128 s on one shared H100.", "relaxations with a learned potential, and not DFT (128 atoms): 2 s on one shared H100.", "rev-vdW-DF2 relaxation of a slab in our DFT code, 4 runs (128 atoms): 183 to 239 s each on 16 vCPUs (AMD EPYC).", "rev-vdW-DF2 single point on a slab in our DFT code, with a search for lower electronic states, 4 runs (128 to 132 atoms): 55 to 1,528 s each on 16 vCPUs (AMD EPYC, Intel Xeon).", "a search for a fragment's poses with the learned potential PET-MAD (104 atoms): 217 s on 16 vCPUs (AMD EPYC).", "a search for a step's saddles with the learned potential PET-MAD, 2 runs (104 to 132 atoms): 750 to 1,050 s each on 16 vCPUs (AMD EPYC).", "a search for a fragment's poses among spectators with the learned potential PET-MAD (132 atoms): 732 s on 16 vCPUs (Intel Xeon).", "rev-vdW-DF2 search for a saddle and its ends in our DFT code, with the learned potential PET-MAD choosing the steps (132 atoms): 1,351 s on 16 vCPUs (AMD EPYC).", "r²SCAN+rVV10 single point on a slab in our DFT code, with a search for lower electronic states, 2 runs (128 to 132 atoms): 418 to 434 s each on 16 vCPUs (AMD EPYC).", "optB88-vdW single point on a slab in our DFT code, with a search for lower electronic states, 2 runs (128 to 132 atoms): 114 to 234 s each on 16 vCPUs (AMD EPYC, Intel Xeon).", "RPBE single point on a slab in our DFT code, with a search for lower electronic states, 2 runs (128 to 132 atoms): 92 to 96 s each on 16 vCPUs (AMD EPYC).", "rev-vdW-DF2 force constants of an adsorbate by finite differences in our DFT code (132 atoms): 716 s on 16 vCPUs (AMD EPYC)."]}